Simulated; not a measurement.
{"formula": "NaClF2", "space_group": "P6_3/mmc", "property": "orbital make-up of the electronic states", "method": {"name": "r²SCAN, with Löwdin's projections of the states", "program": "our DFT code", "known_error": "In our tests on 61 crystals, our DFT code and VASP agreed within 0.05 eV on a centre and 1 point on a share nine times in ten, but another choice of orbitals often changes a share by 10 to 60% of itself, and typically moves a centre by 0.1 eV, or by 0.3 for an early metal's d and 0.7 for a metal's p."}, "notes": ["Our DFT code projects the states on free atoms' orbitals, made orthogonal by Löwdin's method, and our own script averages over energy, so counts and shares are approximate.", "A shell's centre is the mean energy of the middle 80% of its filled states, over all its element's atoms, and its marks are the means around their 10% and 90% points. Its count includes its share of the bonds, so a formally empty shell has one too.", "What a shell has below the lowest energy that is counted, as in the 2s bands of N, O and F, is left out, so its count can be short.", "Energies are from the valence-band top, and states are counted down to −12 eV. A shell may have gaps between its marks, so its centre is a mean and needn't be a level. Weight in a distant band can pull a mark far out, and the centre too.", "The shares of the highest filled and the lowest empty state are means over any states that are degenerate with them. Those within 0.3 eV can differ, since a flatter band nearby can outweigh that state.", "The rest of the states lies in shells that aren't named, such as most elements' outer s, or in no orbital, as between the atoms. Most metals' empty p shells aren't projected on, so their neighbours' counts and shares take in part of that weight.", "The remaining notes are on the crystal's structure and ground state.", "The gap of a halide in r²SCAN is typically 25 to 35% too narrow, by our tests."], "values": {"filled_shells": {"Cl 3p": {"electrons_per_atom": 4.6, "centre_eV": -1.8, "lower_mark_eV": -5.8, "upper_mark_eV": -0.2}, "F 2p": {"electrons_per_atom": 5.5, "centre_eV": -3.56, "lower_mark_eV": -5.6, "upper_mark_eV": -1.9}}, "shares_within_0.3_eV_of_the_valence_band_top_percent": {"Cl 3p": 81, "F 2p": 19}, "shares_within_0.3_eV_of_the_conduction_band_bottom_percent": {"Cl 3p": 53, "F 2p": 25, "the rest": 22}, "shares_of_the_highest_filled_state_percent": {"Cl 3p": 81, "F 2p": 18}, "shares_of_the_lowest_empty_state_percent": {"Cl 3p": 50, "F 2p": 22, "the rest": 27}}, "structure": {"cell": {"a": 3.684, "c": 11.413}, "sites": [["Na", "2a", 0, 0, 0], ["Cl", "2c", "1/3", "2/3", 0.25], ["F", "4f", "1/3", "2/3", 0.0849]], "relaxed_in": "r²SCAN", "starting_structure": "a calculated one from the Alexandria database"}, "ground_state": {"method": "r²SCAN", "program": "our DFT code", "energy_above_hull_meV_per_atom": 9, "magnetic_order": "none"}, "run_times": {"this_property": ["Our DFT code, r²SCAN single point with density of states (8 atoms, 192 k-points, 1,445-point k-mesh for the density of states): 14 s on 4 vCPUs (Intel Xeon)."]}}